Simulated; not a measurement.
{"material": "RhIn on InP(001)", "family": "metallic compounds on III–V and II–VI semiconductors", "design": {"semiconductor": "InP", "face": "(001)", "contact": "RhIn"}, "name": "RhIn on InP(001)", "semiconductor": "InP", "semiconductor_face": "(001)", "contact": "RhIn", "contact_structure": "relaxed from COD 1539275", "contact_space_group": "Pm-3m", "spin": "none, so any magnetic order is left out", "terminating_element": null, "segregated_element": null, "method": "Periodic cells of alternating semiconductor and contact, each with two interfaces and its own orientation of the contact, which takes the strain. The learned potential PET-MAD chose each cell's endings and arrangement. Our DFT code then relaxed all but the semiconductor's middle in r²SCAN (PAW, 480 eV). A barrier joins r²SCAN's Fermi level to the bulk's HSE06 band edges through the electrostatic potential in that middle, with spin–orbit coupling in the valence edge. It and the interface energy are means of the cell's two interfaces. The interface energy is against the bulk semiconductor and the strained contact, whose strain energy is the learned potential's, at the chemical potentials given, which are in the middle of any range that is left free, and against the pure element for any added atoms. That with no reservoir has each cell at the potentials that favour it least, of those that the two crystals allow. A relaxation has settled once its forces are under 0.12 eV/Å and the next step promises under 0.03 eV, or once they are under 0.35 eV/Å and two steps have gained under 0.03 eV.", "check_against_measurements": {"summary": "This method failed its comparison with measurements on such contacts. Against 47 published barriers of cleanly laid contacts on III–V crystals, nearly all pure metals and two on an antimony-covered face, it was 0.30 eV off (root mean square), and 0.19 eV too low on average. The difference between two contacts on one crystal was 0.22 eV off, which is worse than the 0.17 eV of predicting none, though the difference between two semiconductors under one metal did beat that. These compounds, the ordered alloys and interface energies are unchecked. So these values are this method's, and aren't known to be a real contact's.", "properties": {}}, "notes": ["every interface is clean and at 0 K; the search lets the outer 3 to 4 Å of each crystal mix, which for a reactive metal can take up most or all of the contact, as that may be only 11 Å thick", "the search is short and can miss the lowest arrangement, and the barriers have no image lowering or band bending", "the k-mesh is shifted to leave out the zone's centre, so states at a band's very edge aren't sampled; a negative barrier means that the Fermi level lies in the band, and its size is rough", "VASP supplied the band edges' small steps from the k-mesh to the true extrema, and the spin–orbit shift"], "electron_barrier_eV": 0.4, "hole_barrier_eV": 0.94, "hse06_band_gap_eV": 1.34, "interface_energy_J_per_m2": 0.79, "interface_energy_with_no_reservoir_J_per_m2": 1.08, "values_are": "means over the cells", "cells_without_a_result": 0, "barrier_standard_error_eV": 0.07, "barrier_standard_error_is": "from the 0.14 eV by which such a contact's cells usually scatter", "chemical_potentials_against_the_elements_eV": {"In": -0.38, "P": -0.38, "Rh": -0.65}, "cells": [{"contact_face": "(100)", "contact_strains_percent": [-2.9, -2.9], "area_angstrom2": 87.1, "formula": "In76P48Rh45", "electron_barrier_eV": 0.31, "hole_barrier_eV": 1.03, "interface_energy_J_per_m2": 0.72, "k_mesh": [4, 4, 1], "largest_force_eV_per_angstrom": 0.199, "relaxation_settled": true, "thickest_mixed_layer_angstrom": 1.5, "contact_atoms": 81, "contact_atoms_over_3.6_angstrom_from_the_semiconductors": 48, "structure_from_the_learned_potential": {"lattice_angstrom": [[4.174, 8.349, 0.0], [-8.349, 4.174, 0.0], [0.284, 2.187, 40.204]], "species": ["In", "In", "In", "In", "In", "In", "In", "In", "In", "Rh", "Rh", "Rh", "Rh", "Rh", "Rh", "Rh", "Rh", "P", "P", "P", "P", "P", "P", "P", "In", "Rh", "In", "In", "In", "In", "P", "P", "P", "P", "P", "In", "In", "In", "In", "In", "P", "P", "P", "P", "P", "In", "In", "In", "In", "In", "P", "P", "P", "P", "P", "In", "In", "In", "In", "In", "P", "P", "P", "P", "P", "In", "In", "In", "In", "In", "P", "P", "P", "P", "P", "In", "In", "In", "In", "In", "P", "P", "P", "P", "P", "In", "In", "In", "In", "In", "P", "P", "P", "P", "P", "In", "In", "In", "In", "In", "Rh", "P", "P", "P", "P", "P", "P", "Rh", "Rh", "Rh", "Rh", "Rh", "Rh", "Rh", "Rh", "In", "In", "In", "In", "In", "In", "In", "In", "In", "Rh", "Rh", "Rh", "Rh", "Rh", "Rh", "Rh", "Rh", "Rh", "In", "In", "In", "In", "In", "In", "In", "In", "In", "Rh", "Rh", "Rh", "Rh", "Rh", "Rh", "Rh", "Rh", "Rh", "In", "In", "In", "In", "In", "In", "In", "In", "In", "Rh", "Rh", "Rh", "Rh", "Rh", "Rh", "Rh", "Rh", "Rh"], "cartesian_positions_angstrom": [[3.637, 7.883, -15.227], [-4.658, 5.093, -15.152], [-0.531, 6.385, -15.157], [0.857, 9.21, -15.149], [-3.264, 7.857, -15.119], [2.254, 5.071, -15.116], [0.833, 2.337, -15.12], [-1.988, 3.64, -15.048], [-1.906, 10.618, -15.028], [-6.79, 4.561, -13.413], [1.649, 7.244, -13.261], [-5.158, 7.125, -13.228], [-1.072, 8.126, -13.146], [-0.245, 3.955, -13.081], [-2.649, 5.694, -12.942], [-4.665, 2.71, -12.597], [-3.15, 10.097, -12.586], [3.865, 7.734, -12.524], [-5.402, 9.4, -12.484], [0.729, 9.237, -12.268], [-0.28, 6.09, -12.198], [-4.78, 4.978, -12.181], [-3.236, 7.851, -12.154], [0.223, 1.942, -12.137], [-2.261, 3.348, -11.365], [2.631, 9.046, -11.16], [-1.848, 10.563, -10.354], [-6.265, 6.189, -10.342], [1.733, 6.098, -10.308], [-2.011, 6.52, -10.168], [2.069, 8.295, -8.995], [-2.124, 4.289, -8.945], [-6.269, 8.227, -8.832], [-6.296, 4.171, -8.786], [-2.02, 8.575, -8.747], [0.093, 8.372, -7.366], [-4.176, 4.195, -7.395], [-4.173, 8.377, -7.361], [-0.089, -0.054, -7.417], [-0.044, 4.123, -7.403], [-4.15, 2.114, -5.904], [-4.165, 6.272, -5.912], [-4.184, 10.437, -5.883], [-0.025, 2.045, -5.928], [0.004, 6.239, -5.934], [2.087, 6.262, -4.428], [-2.087, 2.087, -4.428], [-2.087, 6.262, -4.428], [-2.087, 10.436, -4.428], [-6.262, 6.262, -4.428], [2.087, 8.349, -2.952], [-2.087, 4.174, -2.952], [-2.087, 8.349, -2.952], [-6.262, 4.174, -2.952], [2.087, 4.174, -2.952], [-4.174, 8.349, -1.476], [0.0, 0.0, -1.476], [0.0, 4.174, -1.476], [0.0, 8.349, -1.476], [-4.174, 4.174, -1.476], [-4.174, 10.436, 0.0], [0.0, 2.087, 0.0], [0.0, 6.262, 0.0], [-4.174, 2.087, 0.0], [-4.174, 6.262, 0.0], [-2.087, 6.262, 1.476], [-2.087, 10.436, 1.476], [-6.262, 6.262, 1.476], [2.087, 6.262, 1.476], [-2.087, 2.087, 1.476], [-2.087, 8.349, 2.952], [-6.262, 4.174, 2.952], [2.087, 4.174, 2.952], [2.087, 8.349, 2.952], [-2.087, 4.174, 2.952], [0.0, 4.174, 4.428], [0.0, 8.349, 4.428], [-4.174, 4.174, 4.428], [-4.174, 8.349, 4.428], [0.0, 0.0, 4.428], [-0.002, 6.244, 5.894], [-4.121, 2.101, 5.874], [-4.172, 6.259, 5.959], [-4.22, 10.424, 5.909], [-0.022, 2.102, 5.93], [-6.295, 6.33, 7.413], [2.041, 6.276, 7.41], [-2.1, 2.163, 7.444], [-2.047, 6.166, 7.422], [-2.062, 10.382, 7.247], [-1.898, 8.326, 8.728], [-6.352, 4.106, 8.725], [2.011, 8.385, 8.832], [2.036, 4.246, 8.995], [-1.92, 4.154, 9.044], [-4.236, 4.393, 10.029], [-4.021, 8.567, 10.031], [-0.02, 0.068, 10.234], [0.031, 8.267, 10.479], [0.971, 4.457, 11.412], [-1.779, 3.758, 11.452], [-4.855, 6.305, 11.661], [-0.226, 1.972, 11.99], [-3.112, 10.076, 12.04], [2.411, 7.346, 12.084], [-1.708, 5.943, 12.219], [-3.776, 2.85, 12.345], [-3.216, 7.657, 12.41], [-0.982, 9.482, 12.546], [0.332, 6.752, 12.858], [-2.182, 1.229, 12.968], [-3.916, 12.127, 13.034], [-5.306, 9.562, 13.101], [-6.577, 6.508, 13.096], [-3.676, 4.999, 13.227], [1.116, 4.495, 14.859], [-5.837, 4.426, 14.844], [-2.991, 10.013, 14.871], [-4.403, 7.277, 14.882], [-0.218, 8.626, 14.944], [-1.598, 5.868, 14.978], [-0.267, 1.695, 14.976], [2.513, 7.291, 14.996], [-2.976, 3.05, 15.059], [-3.73, 5.178, 16.578], [-0.891, 3.792, 16.669], [-6.494, 6.572, 16.563], [-0.961, 10.718, 16.628], [1.85, 9.338, 16.685], [-3.693, 12.107, 16.611], [-2.335, 7.958, 16.625], [0.458, 6.553, 16.658], [-5.09, 9.339, 16.599], [-4.423, 7.248, 18.296], [-1.644, 5.867, 18.331], [1.18, 4.465, 18.32], [-5.802, 4.485, 18.292], [-3.031, 3.093, 18.328], [-0.212, 1.685, 18.321], [-3.03, 10.034, 18.328], [-0.25, 8.644, 18.333], [2.559, 7.242, 18.333], [-3.732, 5.17, 20.01], [-0.929, 3.776, 20.004], [-6.489, 6.557, 20.018], [-0.94, 10.744, 20.002], [1.856, 9.341, 19.997], [-3.702, 12.129, 20.011], [-2.338, 7.946, 20.007], [0.462, 6.551, 20.01], [-5.107, 9.332, 20.012], [-4.419, 7.252, 21.708], [-1.639, 5.864, 21.689], [1.158, 4.469, 21.707], [-5.802, 4.476, 21.719], [-3.031, 3.077, 21.682], [-0.231, 1.69, 21.691], [-3.019, 10.039, 21.689], [-0.239, 8.645, 21.676], [2.553, 7.254, 21.684], [-3.721, 5.154, 23.448], [-0.963, 3.802, 23.368], [-6.489, 6.567, 23.42], [-0.938, 10.733, 23.396], [1.846, 9.319, 23.364], [-3.703, 12.12, 23.411], [-2.325, 7.937, 23.366], [0.457, 6.559, 23.392], [-5.097, 9.375, 23.401]]}, "structure_relaxed_in_r2scan": {"lattice_angstrom": [[4.174, 8.349, 0.0], [-8.349, 4.174, 0.0], [0.276, 2.121, 40.138]], "species": ["In", "In", "In", "In", "In", "In", "In", "In", "In", "Rh", "Rh", "Rh", "Rh", "Rh", "Rh", "Rh", "Rh", "P", "P", "P", "P", "P", "P", "P", "In", "Rh", "In", "In", "In", "In", "P", "P", "P", "P", "P", "In", "In", "In", "In", "In", "P", "P", "P", "P", "P", "In", "In", "In", "In", "In", "P", "P", "P", "P", "P", "In", "In", "In", "In", "In", "P", "P", "P", "P", "P", "In", "In", "In", "In", "In", "P", "P", "P", "P", "P", "In", "In", "In", "In", "In", "P", "P", "P", "P", "P", "In", "In", "In", "In", "In", "P", "P", "P", "P", "P", "In", "In", "In", "In", "In", "Rh", "P", "P", "P", "P", "P", "P", "Rh", "Rh", "Rh", "Rh", "Rh", "Rh", "Rh", "Rh", "In", "In", "In", "In", "In", "In", "In", "In", "In", "Rh", "Rh", "Rh", "Rh", "Rh", "Rh", "Rh", "Rh", "Rh", "In", "In", "In", "In", "In", "In", "In", "In", "In", "Rh", "Rh", "Rh", "Rh", "Rh", "Rh", "Rh", "Rh", "Rh", "In", "In", "In", "In", "In", "In", "In", "In", "In", "Rh", "Rh", "Rh", "Rh", "Rh", "Rh", "Rh", "Rh", "Rh"], "cartesian_positions_angstrom": [[3.662, 7.942, -15.21], [-4.649, 5.152, -15.109], [-0.534, 6.475, -15.122], [0.852, 9.317, -15.095], [-3.278, 7.905, -15.076], [2.258, 5.109, -15.104], [0.863, 2.376, -15.068], [-1.94, 3.737, -15.012], [-1.909, 10.668, -15.021], [-6.751, 4.565, -13.37], [1.598, 7.323, -13.318], [-5.209, 7.098, -13.176], [-1.129, 8.176, -13.085], [-0.212, 3.902, -12.994], [-2.581, 5.777, -12.857], [-4.688, 2.656, -12.599], [-3.215, 10.119, -12.604], [3.837, 7.788, -12.566], [-5.456, 9.397, -12.5], [0.691, 9.208, -12.214], [-0.259, 6.103, -12.217], [-4.674, 4.93, -12.207], [-3.306, 7.89, -12.099], [0.195, 1.855, -12.082], [-2.285, 3.344, -11.411], [2.566, 8.986, -11.116], [-1.908, 10.568, -10.37], [-6.189, 6.21, -10.405], [1.745, 6.112, -10.303], [-2.02, 6.509, -10.162], [2.075, 8.277, -8.935], [-2.116, 4.259, -8.966], [-6.256, 8.229, -8.844], [-6.291, 4.207, -8.815], [-2.005, 8.568, -8.753], [0.091, 8.362, -7.338], [-4.166, 4.186, -7.413], [-4.162, 8.375, -7.364], [-0.061, -0.053, -7.409], [-0.038, 4.11, -7.42], [-4.157, 2.118, -5.894], [-4.165, 6.265, -5.915], [-4.178, 10.434, -5.878], [-0.02, 2.046, -5.917], [0.001, 6.223, -5.925], [2.087, 6.262, -4.428], [-2.087, 2.087, -4.428], [-2.087, 6.262, -4.428], [-2.087, 10.436, -4.428], [-6.262, 6.262, -4.428], [2.087, 8.349, -2.952], [-2.087, 4.174, -2.952], [-2.087, 8.349, -2.952], [-6.262, 4.174, -2.952], [2.087, 4.174, -2.952], [-4.174, 8.349, -1.476], [0.0, 0.0, -1.476], [0.0, 4.174, -1.476], [0.0, 8.349, -1.476], [-4.174, 4.174, -1.476], [-4.174, 10.436, 0.0], [0.0, 2.087, 0.0], [0.0, 6.262, 0.0], [-4.174, 2.087, 0.0], [-4.174, 6.262, 0.0], [-2.087, 6.262, 1.476], [-2.087, 10.436, 1.476], [-6.262, 6.262, 1.476], [2.087, 6.262, 1.476], [-2.087, 2.087, 1.476], [-2.087, 8.349, 2.952], [-6.262, 4.174, 2.952], [2.087, 4.174, 2.952], [2.087, 8.349, 2.952], [-2.087, 4.174, 2.952], [0.0, 4.174, 4.428], [0.0, 8.349, 4.428], [-4.174, 4.174, 4.428], [-4.174, 8.349, 4.428], [0.0, 0.0, 4.428], [-0.007, 6.247, 5.89], [-4.104, 2.102, 5.875], [-4.17, 6.262, 5.953], [-4.218, 10.42, 5.909], [-0.008, 2.099, 5.918], [-6.291, 6.337, 7.42], [2.036, 6.261, 7.415], [-2.072, 2.136, 7.452], [-2.051, 6.179, 7.432], [-2.05, 10.365, 7.24], [-1.894, 8.335, 8.764], [-6.347, 4.101, 8.712], [2.031, 8.363, 8.856], [2.015, 4.246, 9.018], [-1.829, 4.147, 9.033], [-4.191, 4.392, 9.925], [-4.034, 8.552, 10.051], [-0.001, 0.057, 10.258], [0.057, 8.228, 10.531], [0.961, 4.413, 11.476], [-1.901, 3.835, 11.443], [-4.839, 6.263, 11.627], [-0.229, 1.971, 11.988], [-3.15, 10.133, 12.056], [2.324, 7.41, 12.147], [-1.777, 5.993, 12.237], [-3.841, 2.895, 12.344], [-3.276, 7.691, 12.448], [-1.009, 9.495, 12.543], [0.296, 6.642, 12.909], [-2.243, 1.306, 12.95], [-3.96, 12.202, 13.002], [-5.334, 9.623, 13.094], [-6.516, 6.482, 13.1], [-3.761, 5.027, 13.289], [1.119, 4.502, 14.844], [-5.884, 4.426, 14.872], [-3.012, 10.004, 14.842], [-4.436, 7.29, 14.916], [-0.208, 8.633, 14.934], [-1.609, 5.888, 14.965], [-0.281, 1.694, 14.95], [2.522, 7.295, 15.01], [-2.997, 3.053, 15.053], [-3.728, 5.174, 16.577], [-0.898, 3.784, 16.648], [-6.532, 6.584, 16.575], [-0.981, 10.724, 16.611], [1.854, 9.341, 16.688], [-3.712, 12.105, 16.643], [-2.338, 7.974, 16.635], [0.457, 6.547, 16.649], [-5.108, 9.337, 16.632], [-4.428, 7.247, 18.286], [-1.646, 5.87, 18.299], [1.165, 4.474, 18.317], [-5.808, 4.489, 18.273], [-3.038, 3.087, 18.31], [-0.228, 1.679, 18.319], [-3.038, 10.034, 18.32], [-0.244, 8.64, 18.315], [2.542, 7.25, 18.337], [-3.726, 5.162, 19.968], [-0.942, 3.778, 19.974], [-6.504, 6.558, 19.99], [-0.943, 10.741, 19.968], [1.845, 9.353, 20.008], [-3.706, 12.129, 20.012], [-2.333, 7.944, 19.986], [0.446, 6.551, 20.017], [-5.114, 9.333, 20.005], [-4.415, 7.243, 21.669], [-1.65, 5.855, 21.672], [1.146, 4.464, 21.685], [-5.792, 4.475, 21.684], [-3.034, 3.087, 21.683], [-0.239, 1.698, 21.679], [-3.018, 10.033, 21.666], [-0.243, 8.652, 21.667], [2.543, 7.261, 21.67], [-3.725, 5.168, 23.433], [-0.947, 3.804, 23.358], [-6.481, 6.565, 23.356], [-0.946, 10.734, 23.352], [1.84, 9.334, 23.361], [-3.701, 12.108, 23.356], [-2.329, 7.942, 23.325], [0.451, 6.553, 23.363], [-5.105, 9.36, 23.342]]}}, {"contact_face": "(110)", "contact_strains_percent": [3.0, -2.9], "area_angstrom2": 87.1, "formula": "In76P41Rh31", "electron_barrier_eV": 0.35, "hole_barrier_eV": 0.99, "interface_energy_J_per_m2": 0.78, "rough_electron_barriers_at_the_semiconductors_upper_and_lower_faces_from_the_field_in_its_middle_eV": [0.44, 0.26], "k_mesh": [4, 4, 1], "largest_force_eV_per_angstrom": 0.065, "relaxation_settled": true, "thickest_mixed_layer_angstrom": 0.0, "contact_atoms": 67, "contact_atoms_over_3.6_angstrom_from_the_semiconductors": 48, "structure_from_the_learned_potential": {"lattice_angstrom": [[4.174, 8.349, 0.0], [-8.349, 4.174, 0.0], [-1.187, -4.05, 37.815]], "species": ["In", "In", "In", "In", "In", "In", "Rh", "Rh", "Rh", "Rh", "Rh", "Rh", "Rh", "In", "In", "In", "In", "Rh", "In", "In", "P", "P", "P", "P", "P", "In", "In", "In", "In", "In", "P", "P", "P", "P", "P", "In", "In", "In", "In", "In", "P", "P", "P", "P", "P", "In", "In", "In", "In", "In", "P", "P", "P", "P", "P", "In", "In", "In", "In", "In", "P", "P", "P", "P", "P", "In", "In", "In", "In", "In", "P", "P", "P", "P", "P", "In", "In", "In", "In", "In", "P", "P", "P", "P", "P", "In", "In", "In", "In", "In", "P", "P", "P", "P", "P", "In", "In", "In", "In", "In", "P", "Rh", "In", "Rh", "In", "In", "In", "Rh", "In", "Rh", "Rh", "In", "Rh", "Rh", "Rh", "Rh", "Rh", "Rh", "In", "In", "In", "In", "In", "In", "In", "In", "In", "In", "In", "In", "Rh", "Rh", "Rh", "Rh", "Rh", "Rh", "In", "In", "In", "In", "In", "In", "Rh", "Rh", "Rh", "Rh", "Rh", "Rh"], "cartesian_positions_angstrom": [[-0.957, 3.738, -15.928], [-6.439, 6.482, -15.903], [-3.652, 5.202, -15.884], [-4.397, 10.659, -15.829], [1.194, 7.878, -15.795], [-1.575, 9.396, -15.739], [-4.028, 7.96, -15.877], [1.556, 5.078, -15.863], [-0.547, 0.874, -15.809], [-1.233, 6.566, -15.804], [-3.404, 2.405, -15.775], [-6.14, 3.779, -15.676], [0.467, 3.023, -13.793], [-1.991, 1.659, -13.664], [-2.606, 7.476, -13.63], [0.087, 5.58, -13.629], [-5.448, 8.386, -13.499], [-0.125, 8.507, -13.42], [-7.696, 4.06, -13.434], [-4.634, 3.833, -13.416], [-4.142, 6.079, -11.99], [-4.265, 10.313, -12.009], [-0.067, 10.214, -11.851], [0.097, 1.928, -11.818], [-0.038, 6.98, -11.614], [-2.211, 10.301, -10.383], [2.143, 6.408, -10.371], [-2.146, 6.244, -10.334], [-2.1, 2.039, -10.33], [-6.17, 6.263, -10.316], [2.096, 4.241, -8.934], [-6.245, 4.104, -8.92], [-2.068, 4.149, -8.889], [-2.165, 8.305, -8.806], [2.128, 8.377, -8.766], [-0.026, 8.341, -7.38], [-4.174, 4.147, -7.408], [-4.23, 8.361, -7.348], [0.06, 0.021, -7.357], [0.022, 4.177, -7.414], [-4.175, 2.08, -5.91], [-4.184, 6.238, -5.921], [-4.174, 10.45, -5.894], [0.015, 2.113, -5.906], [0.0, 6.247, -5.915], [2.087, 6.262, -4.428], [-2.087, 2.087, -4.428], [-2.087, 6.262, -4.428], [-2.087, 10.436, -4.428], [-6.262, 6.262, -4.428], [2.087, 8.349, -2.952], [-2.087, 4.174, -2.952], [-2.087, 8.349, -2.952], [-6.262, 4.174, -2.952], [2.087, 4.174, -2.952], [-4.174, 8.349, -1.476], [0.0, 0.0, -1.476], [0.0, 4.174, -1.476], [0.0, 8.349, -1.476], [-4.174, 4.174, -1.476], [-4.174, 10.436, 0.0], [0.0, 2.087, 0.0], [0.0, 6.262, 0.0], [-4.174, 2.087, 0.0], [-4.174, 6.262, 0.0], [-2.087, 6.262, 1.476], [-2.087, 10.436, 1.476], [-6.262, 6.262, 1.476], [2.087, 6.262, 1.476], [-2.087, 2.087, 1.476], [-2.087, 8.349, 2.952], [-6.262, 4.174, 2.952], [2.087, 4.174, 2.952], [2.087, 8.349, 2.952], [-2.087, 4.174, 2.952], [0.0, 4.174, 4.428], [0.0, 8.349, 4.428], [-4.174, 4.174, 4.428], [-4.174, 8.349, 4.428], [0.0, 0.0, 4.428], [-0.021, 6.25, 5.915], [-4.126, 2.085, 5.903], [-4.252, 6.274, 5.885], [-4.147, 10.434, 5.888], [0.024, 2.088, 5.953], [-6.257, 6.275, 7.484], [2.113, 6.226, 7.339], [-2.063, 2.105, 7.434], [-2.179, 6.298, 7.321], [-2.049, 10.447, 7.346], [-2.12, 8.367, 8.827], [-2.19, 4.257, 8.846], [2.077, 8.282, 8.844], [-6.139, 4.118, 8.897], [-6.209, 8.409, 8.967], [-0.063, 4.726, 10.26], [-0.038, 7.794, 10.23], [-4.114, 12.408, 10.256], [-4.117, 8.457, 10.499], [-4.088, 3.724, 10.534], [-0.825, 2.282, 11.174], [-0.342, 6.561, 12.567], [-3.511, 10.727, 12.712], [-2.534, 2.318, 12.675], [-0.815, 9.336, 12.746], [-5.593, 6.469, 12.802], [-2.764, 5.247, 12.842], [0.214, 0.963, 12.792], [2.003, 7.879, 12.848], [-3.275, 7.962, 12.914], [-5.189, 3.757, 12.925], [0.146, 3.905, 13.011], [-2.141, 10.073, 15.082], [0.646, 8.704, 15.102], [3.468, 7.312, 15.103], [-1.393, 4.556, 15.163], [-4.189, 5.926, 15.185], [1.382, 3.1, 15.198], [-1.75, 7.305, 15.084], [-4.609, 8.718, 15.082], [-1.09, 1.754, 15.097], [1.027, 5.944, 15.096], [-6.638, 4.516, 15.121], [-3.824, 3.132, 15.123], [-0.01, 3.862, 17.43], [2.072, 8.033, 17.369], [-2.783, 5.253, 17.426], [-0.716, 9.424, 17.366], [-5.566, 6.634, 17.445], [-3.494, 10.803, 17.367], [-2.438, 2.468, 17.405], [-0.362, 6.656, 17.412], [-5.223, 3.848, 17.396], [-3.141, 8.03, 17.408], [0.336, 1.075, 17.418], [2.418, 5.249, 17.401], [-1.052, 1.778, 19.696], [1.02, 5.946, 19.715], [-3.813, 3.19, 19.683], [-1.759, 7.364, 19.72], [-6.616, 4.548, 19.659], [-4.524, 8.726, 19.704], [0.685, 8.743, 19.64], [-1.395, 4.581, 19.704], [-2.09, 10.127, 19.628], [-4.152, 5.963, 19.701], [3.459, 7.323, 19.618], [1.374, 3.163, 19.708]]}, "structure_relaxed_in_r2scan": {"lattice_angstrom": [[4.174, 8.349, 0.0], [-8.349, 4.174, 0.0], [-1.138, -3.981, 37.788]], "species": ["In", "In", "In", "In", "In", "In", "Rh", "Rh", "Rh", "Rh", "Rh", "Rh", "Rh", "In", "In", "In", "In", "Rh", "In", "In", "P", "P", "P", "P", "P", "In", "In", "In", "In", "In", "P", "P", "P", "P", "P", "In", "In", "In", "In", "In", "P", "P", "P", "P", "P", "In", "In", "In", "In", "In", "P", "P", "P", "P", "P", "In", "In", "In", "In", "In", "P", "P", "P", "P", "P", "In", "In", "In", "In", "In", "P", "P", "P", "P", "P", "In", "In", "In", "In", "In", "P", "P", "P", "P", "P", "In", "In", "In", "In", "In", "P", "P", "P", "P", "P", "In", "In", "In", "In", "In", "P", "Rh", "In", "Rh", "In", "In", "In", "Rh", "In", "Rh", "Rh", "In", "Rh", "Rh", "Rh", "Rh", "Rh", "Rh", "In", "In", "In", "In", "In", "In", "In", "In", "In", "In", "In", "In", "Rh", "Rh", "Rh", "Rh", "Rh", "Rh", "In", "In", "In", "In", "In", "In", "Rh", "Rh", "Rh", "Rh", "Rh", "Rh"], "cartesian_positions_angstrom": [[-0.981, 3.75, -15.917], [-6.441, 6.485, -15.883], [-3.654, 5.199, -15.876], [-4.401, 10.666, -15.837], [1.205, 7.864, -15.764], [-1.588, 9.405, -15.726], [-4.029, 7.97, -15.886], [1.53, 5.072, -15.865], [-0.55, 0.882, -15.821], [-1.241, 6.577, -15.819], [-3.405, 2.406, -15.758], [-6.131, 3.799, -15.717], [0.452, 3.035, -13.803], [-1.974, 1.648, -13.669], [-2.615, 7.496, -13.626], [0.061, 5.586, -13.628], [-5.454, 8.407, -13.51], [-0.114, 8.522, -13.417], [-7.699, 4.056, -13.434], [-4.642, 3.81, -13.423], [-4.121, 6.08, -11.989], [-4.258, 10.299, -12.013], [-0.058, 10.221, -11.833], [0.07, 1.894, -11.812], [-0.022, 6.971, -11.607], [-2.215, 10.307, -10.389], [2.156, 6.407, -10.366], [-2.137, 6.251, -10.323], [-2.097, 2.037, -10.311], [-6.173, 6.273, -10.337], [2.094, 4.237, -8.933], [-6.245, 4.116, -8.929], [-2.065, 4.154, -8.884], [-2.16, 8.315, -8.806], [2.13, 8.375, -8.763], [-0.023, 8.34, -7.382], [-4.174, 4.148, -7.413], [-4.232, 8.36, -7.351], [0.07, 0.021, -7.36], [0.027, 4.173, -7.413], [-4.175, 2.082, -5.908], [-4.186, 6.241, -5.92], [-4.175, 10.45, -5.892], [0.015, 2.11, -5.903], [-0.001, 6.249, -5.913], [2.087, 6.262, -4.428], [-2.087, 2.087, -4.428], [-2.087, 6.262, -4.428], [-2.087, 10.436, -4.428], [-6.262, 6.262, -4.428], [2.087, 8.349, -2.952], [-2.087, 4.174, -2.952], [-2.087, 8.349, -2.952], [-6.262, 4.174, -2.952], [2.087, 4.174, -2.952], [-4.174, 8.349, -1.476], [0.0, 0.0, -1.476], [0.0, 4.174, -1.476], [0.0, 8.349, -1.476], [-4.174, 4.174, -1.476], [-4.174, 10.436, 0.0], [0.0, 2.087, 0.0], [0.0, 6.262, 0.0], [-4.174, 2.087, 0.0], [-4.174, 6.262, 0.0], [-2.087, 6.262, 1.476], [-2.087, 10.436, 1.476], [-6.262, 6.262, 1.476], [2.087, 6.262, 1.476], [-2.087, 2.087, 1.476], [-2.087, 8.349, 2.952], [-6.262, 4.174, 2.952], [2.087, 4.174, 2.952], [2.087, 8.349, 2.952], [-2.087, 4.174, 2.952], [0.0, 4.174, 4.428], [0.0, 8.349, 4.428], [-4.174, 4.174, 4.428], [-4.174, 8.349, 4.428], [0.0, 0.0, 4.428], [-0.031, 6.254, 5.912], [-4.131, 2.087, 5.897], [-4.259, 6.274, 5.879], [-4.165, 10.433, 5.884], [0.014, 2.087, 5.947], [-6.268, 6.276, 7.48], [2.097, 6.225, 7.348], [-2.068, 2.103, 7.439], [-2.19, 6.308, 7.322], [-2.058, 10.438, 7.329], [-2.139, 8.37, 8.83], [-2.2, 4.263, 8.848], [2.061, 8.288, 8.847], [-6.156, 4.112, 8.878], [-6.246, 8.4, 8.966], [-0.092, 4.713, 10.283], [-0.058, 7.833, 10.252], [-4.118, 12.38, 10.262], [-4.142, 8.438, 10.506], [-4.122, 3.699, 10.522], [-0.834, 2.248, 11.175], [-0.343, 6.493, 12.554], [-3.521, 10.689, 12.719], [-2.549, 2.21, 12.701], [-0.826, 9.28, 12.765], [-5.61, 6.436, 12.828], [-2.771, 5.219, 12.848], [0.192, 0.92, 12.795], [2.002, 7.817, 12.837], [-3.304, 7.918, 12.927], [-5.176, 3.713, 12.932], [0.11, 3.848, 13.029], [-2.139, 10.058, 15.087], [0.639, 8.662, 15.108], [3.465, 7.29, 15.127], [-1.382, 4.563, 15.179], [-4.183, 5.906, 15.203], [1.39, 3.088, 15.229], [-1.751, 7.292, 15.074], [-4.613, 8.707, 15.082], [-1.085, 1.734, 15.084], [1.036, 5.914, 15.087], [-6.639, 4.499, 15.107], [-3.802, 3.108, 15.11], [0.006, 3.888, 17.433], [2.09, 8.053, 17.37], [-2.763, 5.26, 17.428], [-0.697, 9.445, 17.359], [-5.547, 6.655, 17.443], [-3.478, 10.818, 17.372], [-2.409, 2.488, 17.385], [-0.343, 6.678, 17.426], [-5.214, 3.853, 17.377], [-3.116, 8.044, 17.394], [0.346, 1.094, 17.399], [2.437, 5.287, 17.42], [-1.023, 1.826, 19.674], [1.052, 5.995, 19.715], [-3.781, 3.232, 19.655], [-1.726, 7.409, 19.711], [-6.59, 4.598, 19.636], [-4.492, 8.763, 19.684], [0.715, 8.794, 19.621], [-1.357, 4.638, 19.727], [-2.064, 10.169, 19.63], [-4.115, 6.003, 19.684], [3.491, 7.374, 19.636], [1.396, 3.21, 19.691]]}}, {"contact_face": "(210)", "contact_strains_percent": [6.4, -4.9], "area_angstrom2": 69.7, "formula": "In60P36Rh28", "electron_barrier_eV": 0.43, "hole_barrier_eV": 0.91, "interface_energy_J_per_m2": 0.73, "rough_electron_barriers_at_the_semiconductors_upper_and_lower_faces_from_the_field_in_its_middle_eV": [0.68, 0.18], "k_mesh": [4, 4, 1], "largest_force_eV_per_angstrom": 0.117, "relaxation_settled": true, "thickest_mixed_layer_angstrom": 1.1, "contact_atoms": 55, "contact_atoms_over_3.6_angstrom_from_the_semiconductors": 32, "structure_from_the_learned_potential": {"lattice_angstrom": [[-8.349, 0.0, 0.0], [-4.174, -8.349, 0.0], [-2.798, -3.104, 38.868]], "species": ["In", "In", "In", "Rh", "Rh", "Rh", "In", "In", "In", "Rh", "Rh", "Rh", "In", "In", "In", "P", "In", "P", "P", "In", "In", "In", "In", "P", "P", "P", "P", "In", "In", "In", "In", "P", "P", "P", "P", "In", "In", "In", "In", "P", "P", "P", "P", "In", "In", "In", "In", "P", "P", "P", "P", "In", "In", "In", "In", "P", "P", "P", "P", "In", "In", "In", "In", "P", "P", "P", "P", "In", "In", "In", "In", "P", "P", "P", "P", "In", "In", "In", "In", "P", "P", "Rh", "Rh", "P", "P", "Rh", "Rh", "P", "In", "In", "In", "Rh", "Rh", "Rh", "In", "In", "In", "Rh", "Rh", "Rh", "In", "In", "In", "Rh", "Rh", "Rh", "In", "In", "In", "Rh", "Rh", "Rh", "In", "In", "In", "Rh", "Rh", "Rh", "In", "In", "In", "Rh", "Rh", "Rh"], "cartesian_positions_angstrom": [[-6.543, -4.174, -16.319], [-5.136, -6.916, -16.247], [-7.979, -1.354, -16.209], [-7.991, -6.364, -15.65], [-2.352, -0.789, -15.59], [-9.368, -3.599, -15.509], [-3.745, -3.011, -15.019], [-5.161, -0.18, -14.877], [-10.7, -5.856, -14.827], [-6.361, -2.406, -14.195], [-4.882, -5.251, -13.971], [-12.189, -7.996, -13.586], [-6.645, -7.483, -13.505], [-7.834, -4.55, -13.486], [-1.426, -2.037, -13.262], [-7.358, -1.468, -12.368], [-4.612, -3.252, -12.205], [-4.214, -6.338, -12.025], [-8.182, -6.326, -11.717], [-10.458, -6.247, -10.503], [-2.386, -2.16, -10.513], [-6.141, -6.278, -10.238], [-6.066, -1.956, -10.158], [-10.446, -4.176, -8.947], [-2.101, -0.115, -8.919], [-10.427, -8.212, -8.81], [-6.27, -4.148, -8.817], [-0.032, -0.038, -7.388], [-4.142, 0.022, -7.361], [-8.395, -4.176, -7.401], [-4.151, -4.176, -7.38], [-4.18, -6.28, -5.925], [-8.344, -6.246, -5.904], [-8.35, -2.106, -5.908], [-4.168, -2.084, -5.91], [-6.262, -2.087, -4.428], [-2.087, -2.087, -4.428], [-6.262, -6.262, -4.428], [-10.436, -6.262, -4.428], [-10.436, -8.349, -2.952], [-6.262, -8.349, -2.952], [-6.262, -4.174, -2.952], [-2.087, -4.174, -2.952], [-4.174, -4.174, -1.476], [-8.349, -4.174, -1.476], [0.0, 0.0, -1.476], [-4.174, 0.0, -1.476], [-4.174, -2.087, 0.0], [-8.349, -2.087, 0.0], [-4.174, -6.262, 0.0], [-8.349, -6.262, 0.0], [-10.436, -6.262, 1.476], [-6.262, -6.262, 1.476], [-6.262, -2.087, 1.476], [-2.087, -2.087, 1.476], [-2.087, -4.174, 2.952], [-6.262, -4.174, 2.952], [-10.436, -8.349, 2.952], [-6.262, -8.349, 2.952], [-4.174, 0.0, 4.428], [0.0, 0.0, 4.428], [-4.174, -4.174, 4.428], [-8.349, -4.174, 4.428], [-8.338, -6.255, 5.917], [-4.208, -6.259, 5.883], [-4.152, -2.093, 5.881], [-8.342, -2.095, 5.922], [-2.1, -2.026, 7.404], [-6.218, -2.182, 7.376], [-10.473, -6.218, 7.344], [-6.25, -6.288, 7.425], [-6.27, -0.03, 8.685], [-2.119, -4.12, 8.829], [-6.287, -8.328, 8.962], [-6.179, -4.241, 8.949], [-8.509, -7.946, 10.272], [-8.361, -4.149, 10.299], [-8.247, -0.228, 10.31], [-4.086, -4.164, 10.522], [-11.488, -6.488, 11.665], [-5.392, -1.973, 11.799], [-9.185, -6.072, 12.088], [-8.215, -2.142, 12.2], [-1.925, -1.321, 12.819], [-9.637, -3.956, 12.851], [-4.0, -0.366, 12.85], [-3.514, -3.082, 13.04], [-7.361, -6.538, 13.315], [-4.692, -5.606, 13.661], [-7.499, -0.019, 13.738], [-6.435, -3.032, 13.995], [-5.966, -7.949, 14.378], [-8.358, -4.948, 14.582], [-9.518, -2.362, 14.736], [-9.399, -7.321, 15.342], [-3.817, -1.649, 15.398], [-2.549, -4.539, 15.472], [-5.167, -4.021, 16.089], [-3.813, -6.811, 16.067], [-6.564, -1.199, 16.09], [-6.593, -6.228, 16.69], [-7.951, -3.419, 16.838], [-1.002, -0.64, 16.847], [-9.377, -5.649, 17.522], [-2.432, -2.826, 17.568], [-3.838, -0.036, 17.556], [-3.812, -5.09, 18.274], [-5.19, -2.301, 18.25], [-10.767, -7.855, 18.27], [-6.588, -4.534, 18.951], [-7.96, -1.729, 18.981], [-5.228, -7.29, 18.976], [-9.381, -3.946, 19.672], [-2.429, -1.158, 19.684], [-7.992, -6.723, 19.681], [-3.779, -3.377, 20.435], [-5.196, -0.608, 20.404], [-10.762, -6.155, 20.428], [-6.574, -2.835, 21.104], [-7.996, -0.024, 21.12], [-5.177, -5.597, 21.114], [-9.377, -2.267, 21.806], [-6.574, -7.843, 21.8], [-8.02, -5.031, 21.804]]}, "structure_relaxed_in_r2scan": {"lattice_angstrom": [[-8.349, 0.0, 0.0], [-4.174, -8.349, 0.0], [-2.698, -3.077, 38.842]], "species": ["In", "In", "In", "Rh", "Rh", "Rh", "In", "In", "In", "Rh", "Rh", "Rh", "In", "In", "In", "P", "In", "P", "P", "In", "In", "In", "In", "P", "P", "P", "P", "In", "In", "In", "In", "P", "P", "P", "P", "In", "In", "In", "In", "P", "P", "P", "P", "In", "In", "In", "In", "P", "P", "P", "P", "In", "In", "In", "In", "P", "P", "P", "P", "In", "In", "In", "In", "P", "P", "P", "P", "In", "In", "In", "In", "P", "P", "P", "P", "In", "In", "In", "In", "P", "P", "Rh", "Rh", "P", "P", "Rh", "Rh", "P", "In", "In", "In", "Rh", "Rh", "Rh", "In", "In", "In", "Rh", "Rh", "Rh", "In", "In", "In", "Rh", "Rh", "Rh", "In", "In", "In", "Rh", "Rh", "Rh", "In", "In", "In", "Rh", "Rh", "Rh", "In", "In", "In", "Rh", "Rh", "Rh"], "cartesian_positions_angstrom": [[-6.56, -4.191, -16.315], [-5.149, -6.929, -16.229], [-8.004, -1.355, -16.197], [-7.995, -6.37, -15.654], [-2.367, -0.799, -15.609], [-9.356, -3.599, -15.517], [-3.738, -3.01, -15.031], [-5.15, -0.187, -14.87], [-10.685, -5.857, -14.819], [-6.331, -2.425, -14.247], [-4.841, -5.241, -14.005], [-12.139, -7.983, -13.586], [-6.607, -7.457, -13.525], [-7.842, -4.545, -13.497], [-1.461, -2.008, -13.27], [-7.402, -1.527, -12.409], [-4.642, -3.234, -12.206], [-4.176, -6.332, -12.035], [-8.153, -6.311, -11.708], [-10.438, -6.249, -10.496], [-2.366, -2.15, -10.528], [-6.106, -6.274, -10.235], [-6.166, -1.982, -10.173], [-10.442, -4.173, -8.945], [-2.084, -0.109, -8.922], [-10.425, -8.229, -8.825], [-6.266, -4.155, -8.805], [-0.021, -0.041, -7.386], [-4.136, 0.018, -7.378], [-8.39, -4.184, -7.396], [-4.144, -4.166, -7.379], [-4.181, -6.276, -5.929], [-8.347, -6.254, -5.905], [-8.348, -2.109, -5.904], [-4.168, -2.076, -5.91], [-6.262, -2.087, -4.428], [-2.087, -2.087, -4.428], [-6.262, -6.262, -4.428], [-10.436, -6.262, -4.428], [-10.436, -8.349, -2.952], [-6.262, -8.349, -2.952], [-6.262, -4.174, -2.952], [-2.087, -4.174, -2.952], [-4.174, -4.174, -1.476], [-8.349, -4.174, -1.476], [0.0, 0.0, -1.476], [-4.174, 0.0, -1.476], [-4.174, -2.087, 0.0], [-8.349, -2.087, 0.0], [-4.174, -6.262, 0.0], [-8.349, -6.262, 0.0], [-10.436, -6.262, 1.476], [-6.262, -6.262, 1.476], [-6.262, -2.087, 1.476], [-2.087, -2.087, 1.476], [-2.087, -4.174, 2.952], [-6.262, -4.174, 2.952], [-10.436, -8.349, 2.952], [-6.262, -8.349, 2.952], [-4.174, 0.0, 4.428], [0.0, 0.0, 4.428], [-4.174, -4.174, 4.428], [-8.349, -4.174, 4.428], [-8.354, -6.253, 5.919], [-4.22, -6.257, 5.888], [-4.166, -2.094, 5.885], [-8.346, -2.095, 5.923], [-2.108, -2.027, 7.396], [-6.228, -2.189, 7.386], [-10.488, -6.219, 7.35], [-6.268, -6.281, 7.427], [-6.287, -0.028, 8.702], [-2.122, -4.119, 8.836], [-6.317, -8.329, 8.955], [-6.192, -4.24, 8.973], [-8.532, -7.96, 10.297], [-8.38, -4.153, 10.321], [-8.284, -0.223, 10.292], [-4.077, -4.15, 10.537], [-11.525, -6.49, 11.674], [-5.332, -1.986, 11.814], [-9.204, -6.125, 12.18], [-8.218, -2.115, 12.195], [-1.9, -1.309, 12.825], [-9.571, -3.976, 12.863], [-3.961, -0.37, 12.88], [-3.426, -3.068, 13.084], [-7.286, -6.517, 13.243], [-4.725, -5.591, 13.657], [-7.494, 0.025, 13.714], [-6.461, -3.007, 13.978], [-5.968, -7.964, 14.407], [-8.299, -4.995, 14.651], [-9.478, -2.381, 14.752], [-9.396, -7.324, 15.326], [-3.849, -1.666, 15.395], [-2.552, -4.548, 15.453], [-5.23, -4.036, 16.068], [-3.841, -6.794, 16.096], [-6.657, -1.198, 16.061], [-6.61, -6.251, 16.719], [-7.967, -3.434, 16.858], [-1.026, -0.643, 16.854], [-9.432, -5.642, 17.521], [-2.464, -2.837, 17.551], [-3.882, -0.051, 17.537], [-3.829, -5.086, 18.276], [-5.214, -2.302, 18.233], [-10.777, -7.857, 18.265], [-6.576, -4.532, 18.947], [-7.95, -1.733, 18.986], [-5.217, -7.296, 18.973], [-9.375, -3.944, 19.663], [-2.419, -1.154, 19.666], [-7.972, -6.723, 19.655], [-3.746, -3.36, 20.432], [-5.163, -0.596, 20.393], [-10.741, -6.148, 20.437], [-6.526, -2.826, 21.092], [-7.95, -0.018, 21.108], [-5.133, -5.587, 21.09], [-9.326, -2.254, 21.786], [-6.521, -7.833, 21.785], [-7.968, -5.021, 21.768]]}}, {"contact_face": "(100)", "contact_strains_percent": [3.0, 3.0], "area_angstrom2": 87.1, "formula": "In81P41Rh33", "electron_barrier_eV": 0.51, "hole_barrier_eV": 0.83, "interface_energy_J_per_m2": 0.94, "k_mesh": [4, 4, 1], "largest_force_eV_per_angstrom": 0.051, "relaxation_settled": true, "thickest_mixed_layer_angstrom": 0.0, "contact_atoms": 73, "contact_atoms_over_3.6_angstrom_from_the_semiconductors": 56, "structure_from_the_learned_potential": {"lattice_angstrom": [[4.174, 8.349, 0.0], [-8.349, 4.174, 0.0], [1.818, -1.246, 39.808]], "species": ["In", "In", "In", "In", "In", "In", "In", "In", "Rh", "Rh", "Rh", "Rh", "Rh", "Rh", "Rh", "Rh", "In", "In", "In", "In", "In", "In", "In", "In", "P", "P", "In", "In", "In", "In", "In", "P", "P", "P", "P", "P", "In", "In", "In", "In", "In", "P", "P", "P", "P", "P", "In", "In", "In", "In", "In", "P", "P", "P", "P", "P", "In", "In", "In", "In", "In", "P", "P", "P", "P", "P", "In", "In", "In", "In", "In", "P", "P", "P", "P", "P", "In", "In", "In", "In", "In", "P", "P", "P", "P", "P", "In", "In", "In", "In", "In", "P", "P", "P", "P", "P", "In", "In", "In", "In", "In", "In", "P", "P", "P", "P", "Rh", "In", "In", "In", "In", "In", "In", "In", "In", "Rh", "Rh", "Rh", "Rh", "Rh", "Rh", "Rh", "Rh", "In", "In", "In", "In", "In", "In", "In", "In", "Rh", "Rh", "Rh", "Rh", "Rh", "Rh", "Rh", "Rh", "In", "In", "In", "In", "In", "In", "In", "In", "Rh", "Rh", "Rh", "Rh", "Rh", "Rh", "Rh", "Rh"], "cartesian_positions_angstrom": [[-1.009, 4.169, -16.45], [1.006, 8.351, -16.446], [0.023, 1.07, -16.443], [-4.202, 3.105, -16.444], [-2.108, 7.281, -16.414], [2.108, 5.239, -16.414], [-3.167, 10.45, -16.397], [-5.182, 6.246, -16.399], [-2.088, 2.087, -14.963], [1.152, 3.171, -14.894], [-1.153, 9.349, -14.889], [3.084, 7.37, -14.846], [-3.082, 5.153, -14.849], [0.001, 6.26, -14.808], [-6.265, 4.173, -14.798], [-4.173, 8.348, -14.74], [-4.169, 3.204, -13.361], [-0.01, 0.972, -13.357], [-0.985, 4.136, -13.339], [0.986, 8.388, -13.337], [-2.088, 7.249, -13.238], [2.09, 5.275, -13.239], [-3.204, 10.45, -13.198], [-5.152, 6.251, -13.2], [-0.066, 2.576, -11.443], [0.07, 9.949, -11.447], [2.411, 6.112, -10.494], [-2.429, 6.396, -10.497], [-6.008, 6.329, -10.403], [-2.337, 10.366, -10.404], [-2.087, 2.082, -10.034], [-6.261, 4.174, -8.967], [2.156, 8.167, -8.876], [-2.157, 4.345, -8.874], [-6.185, 8.352, -8.812], [-2.165, 8.338, -8.818], [0.005, 8.306, -7.43], [-4.23, 4.177, -7.395], [-4.174, 8.348, -7.274], [0.054, -0.005, -7.396], [-0.01, 4.216, -7.428], [-4.167, 2.064, -5.944], [-4.188, 6.231, -5.871], [-4.159, 10.464, -5.871], [-0.006, 2.107, -5.943], [0.0, 6.261, -5.901], [2.087, 6.262, -4.428], [-2.087, 2.087, -4.428], [-2.087, 6.262, -4.428], [-2.087, 10.436, -4.428], [-6.262, 6.262, -4.428], [2.087, 8.349, -2.952], [-2.087, 4.174, -2.952], [-2.087, 8.349, -2.952], [-6.262, 4.174, -2.952], [2.087, 4.174, -2.952], [-4.174, 8.349, -1.476], [0.0, 0.0, -1.476], [0.0, 4.174, -1.476], [0.0, 8.349, -1.476], [-4.174, 4.174, -1.476], [-4.174, 10.436, 0.0], [0.0, 2.087, 0.0], [0.0, 6.262, 0.0], [-4.174, 2.087, 0.0], [-4.174, 6.262, 0.0], [-2.087, 6.262, 1.476], [-2.087, 10.436, 1.476], [-6.262, 6.262, 1.476], [2.087, 6.262, 1.476], [-2.087, 2.087, 1.476], [-2.087, 8.349, 2.952], [-6.262, 4.174, 2.952], [2.087, 4.174, 2.952], [2.087, 8.349, 2.952], [-2.087, 4.174, 2.952], [0.0, 4.174, 4.428], [0.0, 8.349, 4.428], [-4.174, 4.174, 4.428], [-4.174, 8.349, 4.428], [0.0, 0.0, 4.428], [-0.051, 6.266, 5.935], [-4.202, 2.073, 5.9], [-4.131, 6.253, 5.904], [-4.16, 10.436, 5.859], [0.013, 2.101, 5.926], [-6.205, 6.242, 7.377], [2.105, 6.32, 7.299], [-2.117, 2.154, 7.361], [-2.119, 6.237, 7.494], [-2.123, 10.353, 7.385], [-6.184, 8.424, 8.735], [-6.268, 4.102, 8.796], [2.15, 8.4, 8.79], [-2.225, 8.342, 8.998], [-2.233, 4.12, 9.009], [0.071, 4.044, 10.142], [0.059, 8.377, 10.192], [0.025, 0.088, 10.328], [-4.527, 4.013, 10.644], [-4.492, 8.463, 10.647], [-2.637, 6.258, 11.442], [-0.175, 6.188, 11.508], [1.007, 2.152, 11.57], [0.096, 10.16, 11.957], [-4.019, 10.71, 11.98], [-5.069, 6.135, 12.278], [-6.512, 4.009, 13.888], [-2.37, 1.87, 13.951], [2.814, 7.09, 13.962], [-1.3, 9.245, 13.979], [0.695, 2.922, 13.969], [-4.463, 8.152, 13.999], [-0.21, 6.071, 14.051], [-3.434, 4.971, 14.082], [-1.355, 3.97, 15.47], [-2.286, 7.182, 15.518], [-0.303, 0.8, 15.511], [-3.348, 10.217, 15.537], [0.826, 8.141, 15.553], [1.83, 4.98, 15.536], [-5.54, 6.066, 15.547], [-4.483, 2.947, 15.629], [2.876, 7.075, 17.109], [-6.561, 3.978, 17.108], [-2.363, 1.889, 17.109], [0.746, 2.918, 17.102], [-4.426, 8.15, 17.112], [-0.269, 6.052, 17.125], [-1.293, 9.191, 17.14], [-3.392, 5.046, 17.127], [1.822, 5.0, 18.689], [-5.486, 6.064, 18.667], [-2.354, 7.109, 18.702], [-1.317, 3.967, 18.679], [-0.282, 0.834, 18.679], [-3.396, 10.236, 18.71], [-4.45, 2.943, 18.717], [0.777, 8.138, 18.691], [2.853, 7.098, 20.243], [-4.44, 8.15, 20.25], [-1.316, 9.195, 20.262], [-0.272, 6.05, 20.251], [0.777, 2.921, 20.236], [-6.531, 3.982, 20.242], [-3.394, 5.016, 20.256], [-2.367, 1.88, 20.242], [1.818, 5.01, 21.806], [-5.46, 6.067, 21.783], [-2.355, 7.101, 21.824], [-1.307, 3.958, 21.801], [-0.273, 0.84, 21.768], [-3.406, 10.245, 21.813], [-4.444, 2.931, 21.82], [0.746, 8.136, 21.791]]}, "structure_relaxed_in_r2scan": {"lattice_angstrom": [[4.174, 8.349, 0.0], [-8.349, 4.174, 0.0], [1.819, -1.25, 39.792]], "species": ["In", "In", "In", "In", "In", "In", "In", "In", "Rh", "Rh", "Rh", "Rh", "Rh", "Rh", "Rh", "Rh", "In", "In", "In", "In", "In", "In", "In", "In", "P", "P", "In", "In", "In", "In", "In", "P", "P", "P", "P", "P", "In", "In", "In", "In", "In", "P", "P", "P", "P", "P", "In", "In", "In", "In", "In", "P", "P", "P", "P", "P", "In", "In", "In", "In", "In", "P", "P", "P", "P", "P", "In", "In", "In", "In", "In", "P", "P", "P", "P", "P", "In", "In", "In", "In", "In", "P", "P", "P", "P", "P", "In", "In", "In", "In", "In", "P", "P", "P", "P", "P", "In", "In", "In", "In", "In", "In", "P", "P", "P", "P", "Rh", "In", "In", "In", "In", "In", "In", "In", "In", "Rh", "Rh", "Rh", "Rh", "Rh", "Rh", "Rh", "Rh", "In", "In", "In", "In", "In", "In", "In", "In", "Rh", "Rh", "Rh", "Rh", "Rh", "Rh", "Rh", "Rh", "In", "In", "In", "In", "In", "In", "In", "In", "Rh", "Rh", "Rh", "Rh", "Rh", "Rh", "Rh", "Rh"], "cartesian_positions_angstrom": [[-1.018, 4.172, -16.463], [1.012, 8.345, -16.457], [0.026, 1.072, -16.453], [-4.204, 3.106, -16.452], [-2.112, 7.273, -16.428], [2.11, 5.248, -16.427], [-3.168, 10.454, -16.404], [-5.179, 6.248, -16.41], [-2.089, 2.082, -14.985], [1.16, 3.182, -14.954], [-1.162, 9.337, -14.951], [3.096, 7.37, -14.854], [-3.098, 5.151, -14.861], [-0.003, 6.258, -14.849], [-6.264, 4.175, -14.815], [-4.174, 8.353, -14.77], [-4.161, 3.175, -13.383], [-0.014, 1.001, -13.381], [-0.964, 4.121, -13.366], [0.961, 8.396, -13.362], [-2.083, 7.222, -13.251], [2.078, 5.297, -13.251], [-3.168, 10.438, -13.213], [-5.183, 6.263, -13.217], [-0.077, 2.576, -11.431], [0.071, 9.948, -11.433], [2.348, 6.11, -10.472], [-2.338, 6.411, -10.47], [-6.029, 6.334, -10.414], [-2.328, 10.365, -10.41], [-2.09, 2.086, -10.011], [-6.262, 4.175, -8.972], [2.142, 8.172, -8.856], [-2.143, 4.35, -8.856], [-6.187, 8.34, -8.802], [-2.16, 8.357, -8.801], [0.003, 8.309, -7.414], [-4.234, 4.182, -7.399], [-4.174, 8.348, -7.266], [0.059, -0.008, -7.4], [-0.002, 4.213, -7.415], [-4.168, 2.073, -5.941], [-4.186, 6.232, -5.869], [-4.163, 10.466, -5.869], [-0.006, 2.101, -5.941], [0.0, 6.261, -5.894], [2.087, 6.262, -4.428], [-2.087, 2.087, -4.428], [-2.087, 6.262, -4.428], [-2.087, 10.436, -4.428], [-6.262, 6.262, -4.428], [2.087, 8.349, -2.952], [-2.087, 4.174, -2.952], [-2.087, 8.349, -2.952], [-6.262, 4.174, -2.952], [2.087, 4.174, -2.952], [-4.174, 8.349, -1.476], [0.0, 0.0, -1.476], [0.0, 4.174, -1.476], [0.0, 8.349, -1.476], [-4.174, 4.174, -1.476], [-4.174, 10.436, 0.0], [0.0, 2.087, 0.0], [0.0, 6.262, 0.0], [-4.174, 2.087, 0.0], [-4.174, 6.262, 0.0], [-2.087, 6.262, 1.476], [-2.087, 10.436, 1.476], [-6.262, 6.262, 1.476], [2.087, 6.262, 1.476], [-2.087, 2.087, 1.476], [-2.087, 8.349, 2.952], [-6.262, 4.174, 2.952], [2.087, 4.174, 2.952], [2.087, 8.349, 2.952], [-2.087, 4.174, 2.952], [0.0, 4.174, 4.428], [0.0, 8.349, 4.428], [-4.174, 4.174, 4.428], [-4.174, 8.349, 4.428], [0.0, 0.0, 4.428], [-0.046, 6.268, 5.939], [-4.209, 2.077, 5.903], [-4.134, 6.255, 5.905], [-4.157, 10.437, 5.861], [0.018, 2.102, 5.933], [-6.197, 6.248, 7.392], [2.111, 6.322, 7.3], [-2.122, 2.16, 7.357], [-2.118, 6.239, 7.497], [-2.126, 10.358, 7.397], [-6.169, 8.431, 8.75], [-6.275, 4.11, 8.81], [2.149, 8.403, 8.781], [-2.232, 8.345, 9.01], [-2.247, 4.126, 9.019], [0.067, 4.05, 10.126], [0.059, 8.355, 10.177], [0.008, 0.137, 10.322], [-4.549, 3.979, 10.682], [-4.494, 8.464, 10.694], [-2.659, 6.225, 11.366], [-0.178, 6.182, 11.517], [0.955, 2.182, 11.589], [0.146, 10.12, 11.959], [-4.022, 10.76, 11.974], [-5.066, 6.105, 12.313], [-6.503, 4.023, 13.843], [-2.363, 1.854, 13.974], [2.832, 7.073, 13.978], [-1.287, 9.272, 13.986], [0.696, 2.913, 13.977], [-4.452, 8.147, 13.984], [-0.222, 6.06, 14.046], [-3.415, 4.959, 14.067], [-1.352, 3.963, 15.506], [-2.3, 7.18, 15.527], [-0.307, 0.795, 15.521], [-3.349, 10.195, 15.577], [0.81, 8.118, 15.562], [1.816, 4.964, 15.54], [-5.514, 6.074, 15.564], [-4.469, 2.959, 15.65], [2.874, 7.07, 17.111], [-6.558, 3.974, 17.095], [-2.365, 1.876, 17.117], [0.751, 2.909, 17.102], [-4.428, 8.15, 17.117], [-0.271, 6.049, 17.125], [-1.291, 9.191, 17.144], [-3.388, 5.043, 17.128], [1.815, 4.996, 18.673], [-5.485, 6.06, 18.645], [-2.355, 7.105, 18.689], [-1.314, 3.962, 18.665], [-0.28, 0.83, 18.664], [-3.394, 10.236, 18.709], [-4.445, 2.944, 18.716], [0.781, 8.131, 18.673], [2.856, 7.095, 20.229], [-4.439, 8.15, 20.238], [-1.313, 9.194, 20.253], [-0.274, 6.046, 20.237], [0.776, 2.916, 20.219], [-6.53, 3.981, 20.229], [-3.391, 5.015, 20.246], [-2.364, 1.875, 20.23], [1.818, 5.008, 21.784], [-5.465, 6.066, 21.75], [-2.354, 7.105, 21.813], [-1.309, 3.949, 21.788], [-0.274, 0.836, 21.751], [-3.402, 10.251, 21.808], [-4.444, 2.93, 21.814], [0.753, 8.132, 21.763]]}}], "notes_on_the_results": {"notes": ["the search could add or remove atoms at the chemical potentials given, as if from a reservoir, and the interface energy includes what that gained; had the two crystals been their only source, with pure elements left over, the same cells would give 1.08 J/m², or less if those elements reacted in turn"]}, "run_times": ["structure search with the learned potential PET-MAD, 4 runs (124 to 169 atoms): 429 to 700 s each on 16 vCPUs (AMD EPYC, Intel Xeon).", "r²SCAN relaxation in our DFT code, 4 runs (124 to 169 atoms): 125 to 497 s each on 16 vCPUs (AMD EPYC, Intel Xeon).", "r²SCAN single point in our DFT code (169 atoms): 576 s on 60 vCPUs (AMD EPYC).", "r²SCAN single point in our DFT code, 2 runs (148 to 155 atoms): 122 to 155 s each on 60 vCPUs (AMD EPYC).", "r²SCAN single point in our DFT code (124 atoms): 185 s on 16 vCPUs (AMD EPYC)."]}